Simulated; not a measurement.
{"formula": "Ba2CuZn3Ga4", "space_group": "P-4m2", "property": "optical response and colour of a metal", "method": {"name": "r²SCAN", "program": "dft", "known_error": "In our tests on 21 metals, its reflectance near 633 nm missed the measured one by 4 percentage points in the median, but by 19 to 28 in copper, TiN and AuAl₂, and in an earlier test by 38 in VN."}, "notes": ["The spectrum is that of independent particles, without local fields or spin–orbit coupling. The free electrons' damping isn't calculated, but taken as 0.1 eV. The transitions between bands are smeared by 0.1 eV, and their lifetimes, which would smooth peaks and dips, are left out.", "A reflectance is a flat surface's at normal incidence, and the colour is that of its mirror reflection in daylight. They and ε are means over polarisations. The film is free-standing and has that mean ε, and the sunlight is AM1.5G. The sphere is far smaller than the wavelength, and a value for a range is a mean over photon energy. The dip is the lowest clear local minimum from 390 to 750 nm, and its place is only rough.", "The lowest plasmon is taken as the first energy at which ε₁ rises through zero with an ε₂ under 2, or under 5 if that zero is sharp. The strongest peak of energy loss can lie far higher. Over 8 eV ε₁ often grazes zero, so the plasmon can be many eV wide, and another zero could have counted. Its energy hasn't been tested against measurement."], "values": {"unscreened_plasma_energy_of_free_electrons_eV": 4.83, "least_unscreened_plasma_energy_over_polarisations_eV": 3.93, "polarisation_of_plasmon_and_onset": "across c", "lowest_plasmon_eV": 11.1, "interband_onset_eV": null, "reflectance_percent": {"450 nm": 51, "550 nm": 53, "633 nm": 59, "650 nm": 61}, "permittivity_at_633_nm": {"ε1": -6.6, "ε2": 14}, "dip_in_reflectance": {"wavelength_nm": 510, "reflectance_percent": 50}, "interband_ε2": {"0.5 eV": 46, "0.75 eV": 27, "1 eV": 21, "1.25 eV": 29, "1.5 eV": 25, "2 eV": 14, "3 eV": 13, "5 eV": 5.4}, "plasmonic_quality_−ε1/ε2_at_633_nm": 0.46, "colour_CIELAB": {"L*": 78, "a*": 4, "b*": 2, "C*": 4}, "sunlight_absorbed_by_an_opaque_piece_percent": 38, "daylight_through_a_10_nm_film_percent": 30, "width_of_hyperbolic_range_eV": 0.0, "absorption_of_a_small_sphere_in_water_um2_per_um3": {"400 to 700 nm": 19, "700 to 1350 nm": 5.5}, "mean_interband_ε2_from_800_to_2500_nm": 28}, "structure": {"cell": {"a": 4.477, "c": 10.778}, "sites": [["Ba", "2g", 0, 0.5, 0.245], ["Cu", "1a", 0, 0, 0], ["Zn", "1b", 0.5, 0.5, 0], ["Zn", "2g", 0, 0.5, 0.6311], ["Ga", "1c", 0.5, 0.5, 0.5], ["Ga", "1d", 0, 0, 0.5], ["Ga", "2g", 0, 0.5, 0.8858]], "relaxed_in": "r²SCAN", "starting_structure": "a calculated one from the Alexandria database"}, "ground_state": {"method": "r²SCAN", "program": "dft", "energy_above_hull_meV_per_atom": 69, "magnetic_order": "none"}, "notes_on_the_results": {"notes": ["The free electrons' plasma energy is 4.83 eV (5.2 across c and 3.9 along c). The plasmon is given for light polarised across c, where the crystal conducts best. With the transitions between bands, the lowest plasmon lies at 11.10 eV, where that polarisation's ε₁ rises through zero and ε₂, with the free electrons' part, is 0.69.", "Up to 8 eV, the mean ε₂ of the transitions between bands has a local peak of 29 at 1.3 eV. For light polarised across c, the ε₂ of the transitions between bands is already over 1 at 0.3 eV, the lowest energy that is looked at, so no onset is given. A clear window, in which it stays under 1 just above the plasmon, is looked for only where the plasmon lies under 5 eV.", "At 633 nm, depending on the polarisation, it reflects 61% across c and 54% along c, a contrast of 8 points by the unrounded values.", "The absorption of a small sphere of it in water has no strong, clear peak between 0.5 and 5 eV, but rises to 103 μm² per μm³ by 5 eV. The sphere's plasmon needs ε₁ near −3.5 and a small ε₂.", "From 2.32 eV to 3.64 eV, ε₁ is negative for one polarisation and positive for another. But to count as hyperbolic it has to be larger in size than ε₂ in both, and no such range is 0.05 eV wide. Within that stretch it comes nearest at 2.76 eV, where ε is −5.0 + 14i across c and 1.8 + 11i along c."]}, "run_times": {"this_property": ["r²SCAN single point with independent-particle optics (10 atoms, 294 k-points, 147-point k-mesh for the optics, 138 bands, k·p interpolation between the k-points): 95 s on 4 vCPUs (AMD EPYC)."]}}